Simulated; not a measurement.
{"formula": "K2UTeO7", "space_group": "P2_1/c", "property": "electric field gradients and quadrupole couplings", "method": {"name": "r²SCAN", "program": "dft", "known_error": "In our tests on 74 crystals, 83 quadrupole couplings of various elements lay typically 10% from the measured ones, and within 25% four times in five, though small ones can be far off."}, "notes": ["The gradients are for atoms at rest. Vzz is the tensor's principal value of largest size. A coupling is the size of eQVzz/h, for the isotope's tabulated quadrupole moment Q (Stone, IAEA, INDC(NDS)-0833, 2021). A site's number counts its element's sites in the structure's order. The gradients are calculated with harder PAW data than usual, which can change the gradients at elements other than U by about a tenth.", "Spin–orbit coupling is left out, which can move the gradients at and beside U and Te. In our tests it moved some heavy elements' by next to nothing, and Bi's in Bi₂Se₃ by over half.", "The remaining notes are on the crystal's structure and ground state.", "The measured crystal that matches it was made under high pressure, and may be only metastable at normal pressure.", "Where empty 5f levels set the gap, that in r²SCAN can be far narrower than a hybrid functional's, and we haven't tested it against measurement.", "With spin–orbit coupling a gap in r²SCAN is usually too narrow, so it needn't be nearer the real one than the gap without."], "caution": "Some of these results are doubtful; see the notes after them.", "structure": {"cell": {"a": 7.936, "b": 10.218, "c": 11.135, "beta": 129.89}, "sites": [["K", "4e", 0.2269, 0.1727, 0.4863], ["K", "4e", 0.2582, 0.0213, 0.2179], ["U", "4e", 0.2273, 0.7272, 0.9938], ["Te", "4e", 0.3176, 0.014, 0.8222], ["O", "4e", 0.0551, 0.6812, 0.5228], ["O", "4e", 0.0685, 0.124, 0.7062], ["O", "4e", 0.1475, 0.618, 0.3223], ["O", "4e", 0.2836, 0.5656, 0.1538], ["O", "4e", 0.4022, 0.632, 0.9704], ["O", "4e", 0.4078, 0.0858, 0.0226], ["O", "4e", 0.4896, 0.148, 0.8225]], "relaxed_in": "r²SCAN", "starting_structure": "a measured one from the Crystallography Open Database"}, "values": {"sites": {"K1": {"Vzz_1e21_V_per_m2": -1.57, "asymmetry": 0.77, "isotope": "39K", "quadrupole_coupling_size_MHz": 2.28, "highest_NQR_line_MHz": 1.25}, "K2": {"Vzz_1e21_V_per_m2": -1.27, "asymmetry": 0.4, "isotope": "39K", "quadrupole_coupling_size_MHz": 1.85, "highest_NQR_line_MHz": 0.951}, "U": {"Vzz_1e21_V_per_m2": 66.4, "asymmetry": 0.49, "Vzz_axis": "towards a neighbouring O"}, "Te": {"Vzz_1e21_V_per_m2": -3.95, "asymmetry": 0.28}, "O1": {"Vzz_1e21_V_per_m2": 1.6, "asymmetry": 0.21, "isotope": "17O", "quadrupole_coupling_size_MHz": 0.988, "highest_NQR_line_MHz": 0.294}, "O2": {"Vzz_1e21_V_per_m2": 11.9, "asymmetry": 0.31, "isotope": "17O", "quadrupole_coupling_size_MHz": 7.38, "highest_NQR_line_MHz": 2.17}, "O3": {"Vzz_1e21_V_per_m2": 11.7, "asymmetry": 0.26, "isotope": "17O", "quadrupole_coupling_size_MHz": 7.25, "highest_NQR_line_MHz": 2.15}, "O4": {"Vzz_1e21_V_per_m2": 12.0, "asymmetry": 0.28, "isotope": "17O", "quadrupole_coupling_size_MHz": 7.43, "highest_NQR_line_MHz": 2.19}, "O5": {"Vzz_1e21_V_per_m2": 1.49, "asymmetry": 0.59, "isotope": "17O", "quadrupole_coupling_size_MHz": 0.923, "highest_NQR_line_MHz": 0.261}, "O6": {"Vzz_1e21_V_per_m2": -11.4, "asymmetry": 0.81, "isotope": "17O", "quadrupole_coupling_size_MHz": 7.04, "highest_NQR_line_MHz": 1.92}, "O7": {"Vzz_1e21_V_per_m2": 11.3, "asymmetry": 0.26, "isotope": "17O", "quadrupole_coupling_size_MHz": 7.02, "highest_NQR_line_MHz": 2.08}}}, "ground_state": {"method": "r²SCAN", "program": "dft", "energy_above_hull_meV_per_atom": 0, "magnetic_order": "none"}, "notes_on_the_results": {"notes": ["Where the asymmetry is near 1, Vzz's sign and axis say little.", "The remaining notes are on the crystal's structure and ground state.", "The ground state's band edges weren't searched for again with spin–orbit coupling, so its gap with that may be too wide."]}, "run_times": {"this_property": ["r²SCAN single point with electric field gradients (44 atoms, 60 k-points, 800 eV cutoff): 92 s on 16 vCPUs (AMD EPYC)."]}}